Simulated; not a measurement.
{"formula": "Li8N2Se", "space_group": "I4_1md", "property": "core-level binding energy in X-ray photoemission", "of": {"line": "Se 3d5/2"}, "method": {"name": "HSE06 without the valence electrons' spin–orbit coupling, with a core electron taken out of one atom in a supercell of 88 atoms, and the valence electrons relaxed (ΔSCF)", "program": "dft", "known_error": "In our tests without moments, this calculation in HSE06 put 15 measured lines of elements past Ti too low by 0.4 to 2.8 eV, so only differences between one element's crystals should be set against measurements."}, "notes": ["The hole leaves the supercell charged. The DFT code adds 0.42 eV for its periodic images, with the electrons' permittivity of 5.0 that it gives in r²SCAN.", "Counted from the valence band's top, an energy tells as much of that top as of the atom's charge, and a spectrum that is counted from the Fermi level would lie higher.", "The energies are the calculation's own, with no measured line to set their scale. In the supercell, the DFT code's search for a lower state of the electrons was off. Satellites, vibrations and surfaces are left out.", "The remaining notes are on the crystal's structure and ground state.", "The gap in r²SCAN is typically 20 to 30% too narrow, by our tests."], "structure": {"cell": {"a": 7.02, "c": 9.897}, "sites": [["Li", "4a", 0, 0, 0], ["Li", "4a", 0, 0, 0.4229], ["Li", "8b", 0, 0.1533, 0.1935], ["Li", "16c", 0.1881, 0.2353, 0.5584], ["N", "8b", 0, 0.2685, 0.3841], ["Se", "4a", 0, 0, 0.7349]], "relaxed_in": "r²SCAN", "starting_structure": "a calculated one from the Materials Project"}, "values": {"binding_energy_from_the_valence_band_top_eV": 52.77, "counted_from": "the valence band's top"}, "ground_state": {"method": "r²SCAN", "program": "dft", "energy_above_hull_meV_per_atom": 0, "magnetic_order": "none"}, "notes_on_the_results": {"notes": ["The same calculation in plain r²SCAN gives 54.27 eV. Part of that difference is the core's own, and alike in all of the element's crystals."]}, "run_times": {"this_property": ["HSE06 single point (22 atoms, 36 k-points): 21 s on 16 vCPUs (AMD EPYC).", "r²SCAN DFPT permittivity and Born charges with their ground state (22 atoms, 75 k-points, further k-points of its own for the field's response): 16 s on 16 vCPUs (AMD EPYC).", "pydefect, image-charge correction: 2 s on 4 vCPUs (AMD EPYC).", "HSE06 ΔSCF core-level binding energy from a ground state and a spin-polarised core-hole run (88 atoms, 9 k-points): 12 min on 32 vCPUs (AMD EPYC).", "r²SCAN single point (22 atoms, 36 k-points): 10 s on 4 vCPUs (AMD EPYC).", "r²SCAN ΔSCF core-level binding energy from a ground state and a spin-polarised core-hole run (88 atoms, 9 k-points): 75 s on 16 vCPUs (AMD EPYC).", "Together these used 6.9 vCPU-hours."]}}